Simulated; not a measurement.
{"formula": "Nb2MnIn", "space_group": "P4/mmm", "property": "magnetic moments under pressure", "method": {"name": "r²SCAN, from cells of slightly less and more volume with the shape and atoms relaxed, at 0 K", "program": "dft", "known_error": "In our tests of r²SCAN on three strongly magnetic metals, the net moment's fall with pressure was within 12% of the measured one in two of them, but three times too small in YFe₂, and in 29 crystals whose d ln m/d ln V was 1 or more, another meta-GGA found no magnetic order in half, and typically differed by a factor of two in the rest."}, "notes": ["The remaining notes are on the crystal's structure and ground state.", "r²SCAN can give a metal moments that are too large, or that the real one lacks, and can choose the wrong order."], "values": {"log_moment_slope_with_log_volume": 0.61, "hydrostatic_bulk_modulus_GPa": 134}, "structure": {"cell": {"a": 2.914, "c": 8.486}, "sites": [["Nb", "2g", 0, 0, 0.2314], ["Mn", "1c", 0.5, 0.5, 0], ["In", "1d", 0.5, 0.5, 0.5]], "relaxed_in": "r²SCAN", "starting_structure": "a calculated one from the Alexandria database"}, "ground_state": {"method": "r²SCAN", "program": "dft", "energy_above_hull_meV_per_atom": 109, "magnetic_order": "antiferromagnetic"}, "notes_on_the_results": {"notes": ["With 2% less and more volume (steps of 0.02 in ln V), and the shape and atoms relaxed, in the same magnetic order, the pressure changes by +2.80 and −2.57 GPa, which is a bulk modulus of 134 GPa. Each 1% of volume changes a by 0.30% and c by 0.39%.", "The integral of the spin density's size, which is 1.10 μB per atom, changes by −1.25% when squeezed and by +1.19% when stretched, so d ln m/d ln V is 0.61."]}, "run_times": {"this_property": ["r²SCAN relaxation in a fixed cell, 5 runs (8 atoms, 576 k-points, spin-polarised): from 10 s to 30 s (both of those: 3 steps) on 16 vCPUs, summing to 92 s."]}}